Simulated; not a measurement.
{"material": "amorphous Lu₀.₇Hf₀.₃O₁.₆₅ on Si", "family": "amorphous insulators on silicon, germanium and other cubic channels", "design": {"channel": "Si", "host": "Lu", "guest": "Hf", "share": 0.3, "nitrogen": 0}, "what": "one periodic stack of partly crystallised Lu₀.₇Hf₀.₃O₁.₆₅ and Si(001), with two interfaces", "formula": "Hf12Lu28O82Si88", "method": "A stack is periodic, with two abrupt interfaces on Si(001), and has no native oxide, interlayer, hydrogen or fixed charge. The insulator has just enough extra anions to take the electrons of the faces' cut bonds. The insulator was melted and quenched between the faces by the learned potential PET-MAD, with every mass set to 25 u, under restraints that keep the channel whole, its back bonds free of anions, the anions apart and the film unpolarised. Then r²SCAN relaxed it for up to about eight steps at one k-point, with the channel's inner planes held, and lined up the two sides by the potentials at their atoms. The insulator's edges are medians over 6 cells of the glass alone, which PET-MAD quenched and r²SCAN relaxed. They are from PBE0 with 1/ε∞ of exact exchange, in one snapshot of PET-MAD's zero-point and 300 K vibrations. The channel's edges are HSE06's at r²SCAN's lattice, with the valence edge raised as spin–orbit coupling raises r²SCAN's. The code is our DFT code, but for the channel's lattice and spin–orbit shift and the glass's ε∞, which are VASP's.", "check_against_measurements": {"summary": "This method failed its check, against internal photoemission from one group on 12 channels and photoemission from seven groups on silicon. Between channels, a change in the insulator's conduction edge over the channel's valence edge was 0.68 eV off (root mean square), where 0.5 was allowed and predicting no change gives 0.70. A change of insulator was 0.69 eV off for electrons, against 0.64, and 0.87 for holes, against 0.92. Without silica, both were about twice as far off as predicting no change. Against internal photoemission, the conduction edges of insulators other than silica lay 0.5 eV too low on silicon, on average, and 0.5 eV too high on germanium. Barriers for holes were 0.7 eV too high on average, and Al₂O₃'s and HfO₂'s on silicon 0.9 to 2.3 eV too high. Nine of the alloy channels weren't compared, SiGe among them. The channel's gap, which the barrier for electrons subtracts, is unchecked, as are the density, the permittivity and the bonds.", "properties": {}}, "caveats": ["The potential feels no long-range field, and it sets where the ions near the interface end up, and so the interface's dipole. Melting eight pairs again in r²SCAN moved their mean barriers by up to 0.7 eV, and the standard errors leave that out.", "A stack has a gap if r²SCAN gives it over 0.3 eV at its one k-point. The others are averaged in, and the mean is unsound if they are the majority.", "By our own rule, a cell is partly crystallised if its cations' strongest Bragg peak is over half a perfect crystal's. Glassy ones have 0.15 to 0.4 of it, and some lie between.", "The hybrid's gaps of these glasses can miss those of real films by about 2 eV either way. Silica's is 9.9 eV against a measured 8.9 (Afanas'ev and Stesmans, 2000)."], "against_photoemission": "This very pair wasn't compared. In the check's Lu₂O₃ on Si, the insulator's conduction edge over the channel's valence edge is 0.32 eV below one group's measured value, and the barrier for holes is 0.57 eV above what follows from that group's gap of the insulator. This design may miss by another amount.", "this_stack": {"electron_barrier_ev": 1.601, "hole_barrier_ev": 3.071, "r2scan_gap_at_one_k_point_ev": 1.146}, "mean_of_all_stacks": {"electron_barrier_ev": 1.542, "hole_barrier_ev": 3.132, "percent_with_a_gap": 100.0}, "partly_crystallised": true, "strongest_bragg_peak_of_the_cations": 0.87, "mean_atom_of_the_channel_faces": {"bonds_to_insulator_anions": 2.0, "bonds_to_insulator_cations": 0.0, "bonds_along_the_face": 0.0, "share_with_under_four_bonds": 0.0}, "largest_force_left_ev_angstrom": 0.109, "quench_ps": 14.1, "structure_from_learned_potential": {"lattice_angstrom": [[10.88, 0.0, 0.0], [0.0, 10.88, 0.0], [0.0, 0.0, 29.144]], "sites_fractional": [["Si", 0.9858, 0.9841, 0.465], ["Si", 0.2733, 0.269, 0.4661], ["Si", 0.0137, 0.5143, 0.4733], ["Si", 0.2266, 0.7298, 0.4675], ["Si", 0.5189, 0.0198, 0.4709], ["Si", 0.7271, 0.2266, 0.4747], ["Si", 0.4795, 0.4855, 0.4655], ["Si", 0.7736, 0.7771, 0.4688], ["Si", 0.1205, 0.3737, 0.4234], ["Si", 0.3805, 0.1248, 0.421], ["Si", 0.1231, 0.8716, 0.4194], ["Si", 0.3719, 0.6272, 0.4202], ["Si", 0.6267, 0.371, 0.4237], ["Si", 0.8673, 0.1248, 0.4226], ["Si", 0.6276, 0.8808, 0.4223], ["Si", 0.8748, 0.6242, 0.4241], ["Si", 0.9968, 0.2484, 0.3757], ["Si", 0.2512, 0.0002, 0.3747], ["Si", 0.9979, 0.7462, 0.3736], ["Si", 0.2464, 0.4988, 0.3742], ["Si", 0.5021, 0.2514, 0.3738], ["Si", 0.7497, 0.001, 0.3733], ["Si", 0.5017, 0.7525, 0.3752], ["Si", 0.7495, 0.4992, 0.3761], ["Si", 0.125, 0.125, 0.3266], ["Si", 0.375, 0.375, 0.3266], ["Si", 0.125, 0.625, 0.3266], ["Si", 0.375, 0.875, 0.3266], ["Si", 0.625, 0.125, 0.3266], ["Si", 0.875, 0.375, 0.3266], ["Si", 0.625, 0.625, 0.3266], ["Si", 0.875, 0.875, 0.3266], ["Si", 0.0, 0.0, 0.28], ["Si", 0.25, 0.25, 0.28], ["Si", 0.0, 0.5, 0.28], ["Si", 0.25, 0.75, 0.28], ["Si", 0.5, 0.0, 0.28], ["Si", 0.75, 0.25, 0.28], ["Si", 0.5, 0.5, 0.28], ["Si", 0.75, 0.75, 0.28], ["Si", 0.125, 0.375, 0.2333], ["Si", 0.375, 0.125, 0.2333], ["Si", 0.125, 0.875, 0.2333], ["Si", 0.375, 0.625, 0.2333], ["Si", 0.625, 0.375, 0.2333], ["Si", 0.875, 0.125, 0.2333], ["Si", 0.625, 0.875, 0.2333], ["Si", 0.875, 0.625, 0.2333], ["Si", 0.0, 0.25, 0.1867], ["Si", 0.25, 0.0, 0.1867], ["Si", 0.0, 0.75, 0.1867], ["Si", 0.25, 0.5, 0.1867], ["Si", 0.5, 0.25, 0.1867], ["Si", 0.75, 0.0, 0.1867], ["Si", 0.5, 0.75, 0.1867], ["Si", 0.75, 0.5, 0.1867], ["Si", 0.125, 0.125, 0.14], ["Si", 0.375, 0.375, 0.14], ["Si", 0.125, 0.625, 0.14], ["Si", 0.375, 0.875, 0.14], ["Si", 0.625, 0.125, 0.14], ["Si", 0.875, 0.375, 0.14], ["Si", 0.625, 0.625, 0.14], ["Si", 0.875, 0.875, 0.14], ["Si", 0.0013, 0.9952, 0.0932], ["Si", 0.2497, 0.2528, 0.0919], ["Si", 0.9974, 0.4989, 0.0924], ["Si", 0.2521, 0.7515, 0.0931], ["Si", 0.4996, 0.9965, 0.0931], ["Si", 0.7507, 0.2519, 0.0941], ["Si", 0.5004, 0.4964, 0.0933], ["Si", 0.7562, 0.7467, 0.0919], ["Si", 0.1185, 0.3754, 0.0447], ["Si", 0.3773, 0.1243, 0.0461], ["Si", 0.1259, 0.8708, 0.0444], ["Si", 0.3787, 0.6257, 0.0481], ["Si", 0.6274, 0.3732, 0.0458], ["Si", 0.8735, 0.1232, 0.0496], ["Si", 0.6237, 0.8676, 0.0473], ["Si", 0.878, 0.6192, 0.0417], ["Si", 0.0051, 0.229, 1.0], ["Si", 0.2256, 0.0258, 0.0017], ["Si", 0.0341, 0.7172, 0.9966], ["Si", 0.2424, 0.513, 0.0029], ["Si", 0.5316, 0.2198, 0.0012], ["Si", 0.739, 0.0071, 0.0048], ["Si", 0.5205, 0.7259, 0.9986], ["Si", 0.7265, 0.5141, 0.996], ["O", 0.6213, 0.1229, 0.489], ["O", 0.7315, 0.4947, 0.6868], ["O", 0.2389, 0.7355, 0.6068], ["Lu", 0.3635, 0.1158, 0.8168], ["O", 0.003, 0.2371, 0.6944], ["O", 0.7366, 0.9796, 0.7815], ["Lu", 0.377, 0.3701, 0.5622], ["Lu", 0.1207, 0.8866, 0.8166], ["O", 0.4584, 0.7897, 0.9554], ["Lu", 0.3489, 0.6144, 0.6479], ["Lu", 0.6078, 0.6355, 0.5672], ["O", 0.9911, 0.7564, 0.9445], ["Hf", 0.8687, 0.8715, 0.903], ["Hf", 0.6004, 0.3969, 0.6466], ["O", 0.3259, 0.4347, 0.9683], ["O", 0.7368, 0.6992, 0.7943], ["O", 0.4956, 0.2548, 0.8585], ["Lu", 0.6068, 0.0889, 0.7327], ["Lu", 0.1551, 0.3778, 0.8352], ["Lu", 0.3527, 0.6229, 0.8362], ["O", 0.3747, 0.3799, 0.4809], ["O", 0.2448, 0.7629, 0.698], ["O", 0.7708, 0.2687, 0.6367], ["Hf", 0.9146, 0.6284, 0.803], ["O", 0.5069, 0.9969, 0.8744], ["Lu", 0.6347, 0.6101, 0.7341], ["O", 0.9819, 0.4878, 0.5274], ["O", 0.9499, 0.2489, 0.9488], ["O", 0.8849, 0.8782, 0.4875], ["O", 0.7809, 0.0392, 0.5864], ["O", 0.5191, 0.0037, 0.6098], ["Lu", 0.1629, 0.6181, 0.7464], ["O", 0.7389, 0.2619, 0.8649], ["Hf", 0.8402, 0.6243, 0.6429], ["O", 0.7863, 0.7322, 0.6979], ["O", 0.5079, 0.5126, 0.8806], ["O", 0.2493, 0.9883, 0.7633], ["O", 0.9547, 0.5064, 0.7534], ["O", 0.9945, 0.0221, 0.7833], ["O", 0.1176, 0.1292, 0.9871], ["O", 0.0545, 0.0431, 0.5074], ["O", 0.4578, 0.9814, 0.6968], ["O", 0.2377, 0.7497, 0.8795], ["O", 0.2595, 0.2214, 0.6947], ["O", 0.2546, 0.9892, 0.6115], ["Lu", 0.8739, 0.896, 0.7339], ["Lu", 0.8738, 0.3713, 0.71], ["Hf", 0.3696, 0.858, 0.7398], ["O", 0.7707, 0.446, 0.9498], ["O", 0.6371, 0.1112, 0.9828], ["O", 0.9728, 0.753, 0.8585], ["Lu", 0.3626, 0.8848, 0.9039], ["O", 0.2303, 0.491, 0.6929], ["Hf", 0.6412, 0.1393, 0.6083], ["O", 0.5524, 0.2143, 0.6702], ["O", 0.6021, 0.4961, 0.7958], ["O", 0.5077, 0.7419, 0.7111], ["O", 0.7195, 0.7721, 0.8818], ["O", 0.7357, 0.5107, 0.5993], ["O", 0.9803, 0.7178, 0.6067], ["O", 0.7258, 0.7381, 0.5192], ["Lu", 0.3711, 0.8689, 0.5706], ["Lu", 0.351, 0.3615, 0.7354], ["O", 0.8119, 0.9423, 0.9634], ["O", 0.787, 0.283, 0.5201], ["Lu", 0.1426, 0.1159, 0.5656], ["O", 0.5495, 0.2817, 0.5841], ["O", 0.0158, 0.9758, 0.6911], ["O", 0.4956, 0.2613, 0.9491], ["O", 0.9879, 0.9968, 0.8782], ["Hf", 0.8807, 0.373, 0.8993], ["O", 0.2397, 0.007, 0.8582], ["Lu", 0.1218, 0.1228, 0.7369], ["O", 0.2243, 0.2414, 0.7873], ["Lu", 0.867, 0.1164, 0.8257], ["O", 0.5126, 0.5349, 0.5161], ["O", 0.01, 0.9719, 0.5982], ["O", 0.959, 0.4718, 0.6457], ["Lu", 0.1258, 0.1215, 0.9037], ["O", 0.2888, 0.4911, 0.7861], ["O", 0.9948, 0.2592, 0.8556], ["Hf", 0.096, 0.6356, 0.8944], ["O", 0.2796, 0.2456, 0.6054], ["O", 0.7542, 0.2489, 0.7678], ["O", 0.4975, 0.465, 0.7001], ["O", 0.7352, 0.7609, 0.6101], ["O", 0.5133, 0.7422, 0.8373], ["Lu", 0.1434, 0.3514, 0.6458], ["O", 0.0849, 0.5712, 0.8269], ["Lu", 0.1213, 0.8601, 0.6425], ["Lu", 0.9144, 0.1015, 0.6431], ["O", 0.2728, 0.7506, 0.7877], ["O", 0.0172, 0.2381, 0.5986], ["O", 0.1475, 0.6196, 0.9784], ["O", 0.486, 0.7475, 0.6088], ["O", 0.4534, 0.9533, 0.5128], ["O", 0.0061, 0.7601, 0.7651], ["O", 0.4953, 0.2334, 0.7695], ["Lu", 0.602, 0.8568, 0.656], ["O", 0.2302, 0.4878, 0.593], ["O", 0.4819, 0.4999, 0.6099], ["O", 0.4929, 0.9638, 0.7855], ["O", 0.2616, 0.9949, 0.9493], ["O", 0.2585, 0.7669, 0.5199], ["Lu", 0.8588, 0.8703, 0.5673], ["O", 0.8153, 0.5156, 0.8533], ["O", 0.2581, 0.5034, 0.8829], ["O", 0.1231, 0.6206, 0.4828], ["O", 0.257, 0.2607, 0.8848], ["O", 0.7368, 0.0075, 0.6823], ["O", 0.7469, 0.0072, 0.8717], ["Hf", 0.3893, 0.3802, 0.9067], ["Lu", 0.6131, 0.1429, 0.903], ["Lu", 0.8752, 0.3674, 0.5765], ["O", 0.6243, 0.6215, 0.984], ["Hf", 0.65, 0.6126, 0.8539], ["O", 0.2436, 0.2296, 0.5179], ["Lu", 0.1283, 0.6294, 0.5631], ["Hf", 0.6222, 0.3194, 0.8095], ["O", 0.0235, 0.4749, 0.9103], ["Lu", 0.3738, 0.1169, 0.649], ["Hf", 0.6247, 0.8987, 0.8309]]}, "structure_after_r2scan": {"lattice_angstrom": [[10.88, 0.0, 0.0], [0.0, 10.88, 0.0], [0.0, 0.0, 29.144]], "sites_fractional": [["Si", 0.9874, 0.9851, 0.4634], ["Si", 0.2737, 0.2721, 0.4643], ["Si", 0.0149, 0.5171, 0.4709], ["Si", 0.2284, 0.7317, 0.4654], ["Si", 0.5196, 0.021, 0.4685], ["Si", 0.7277, 0.2275, 0.473], ["Si", 0.4805, 0.4882, 0.4633], ["Si", 0.7754, 0.7783, 0.4673], ["Si", 0.1206, 0.3749, 0.4224], ["Si", 0.3798, 0.1263, 0.4204], ["Si", 0.1243, 0.8733, 0.4185], ["Si", 0.373, 0.6291, 0.4189], ["Si", 0.6274, 0.3723, 0.4231], ["Si", 0.8686, 0.1261, 0.4222], ["Si", 0.6287, 0.881, 0.4216], ["Si", 0.8745, 0.6251, 0.4231], ["Si", 0.9972, 0.2488, 0.3749], ["Si", 0.2521, 0.0013, 0.3739], ["Si", 0.9988, 0.7469, 0.3731], ["Si", 0.2469, 0.4996, 0.3735], ["Si", 0.5025, 0.252, 0.3733], ["Si", 0.7507, 0.0018, 0.3729], ["Si", 0.5031, 0.7536, 0.3742], ["Si", 0.7497, 0.4992, 0.3752], ["Si", 0.125, 0.125, 0.3266], ["Si", 0.375, 0.375, 0.3266], ["Si", 0.125, 0.625, 0.3266], ["Si", 0.375, 0.875, 0.3266], ["Si", 0.625, 0.125, 0.3266], ["Si", 0.875, 0.375, 0.3266], ["Si", 0.625, 0.625, 0.3266], ["Si", 0.875, 0.875, 0.3266], ["Si", 0.0, 0.0, 0.28], ["Si", 0.25, 0.25, 0.28], ["Si", 0.0, 0.5, 0.28], ["Si", 0.25, 0.75, 0.28], ["Si", 0.5, 0.0, 0.28], ["Si", 0.75, 0.25, 0.28], ["Si", 0.5, 0.5, 0.28], ["Si", 0.75, 0.75, 0.28], ["Si", 0.125, 0.375, 0.2333], ["Si", 0.375, 0.125, 0.2333], ["Si", 0.125, 0.875, 0.2333], ["Si", 0.375, 0.625, 0.2333], ["Si", 0.625, 0.375, 0.2333], ["Si", 0.875, 0.125, 0.2333], ["Si", 0.625, 0.875, 0.2333], ["Si", 0.875, 0.625, 0.2333], ["Si", 0.0, 0.25, 0.1867], ["Si", 0.25, 0.0, 0.1867], ["Si", 0.0, 0.75, 0.1867], ["Si", 0.25, 0.5, 0.1867], ["Si", 0.5, 0.25, 0.1867], ["Si", 0.75, 0.0, 0.1867], ["Si", 0.5, 0.75, 0.1867], ["Si", 0.75, 0.5, 0.1867], ["Si", 0.125, 0.125, 0.14], ["Si", 0.375, 0.375, 0.14], ["Si", 0.125, 0.625, 0.14], ["Si", 0.375, 0.875, 0.14], ["Si", 0.625, 0.125, 0.14], ["Si", 0.875, 0.375, 0.14], ["Si", 0.625, 0.625, 0.14], ["Si", 0.875, 0.875, 0.14], ["Si", 0.0006, 0.9963, 0.093], ["Si", 0.2495, 0.2531, 0.0918], ["Si", 0.997, 0.4997, 0.0922], ["Si", 0.2519, 0.752, 0.0929], ["Si", 0.499, 0.9972, 0.0929], ["Si", 0.7501, 0.2527, 0.0939], ["Si", 0.4996, 0.4974, 0.0929], ["Si", 0.7549, 0.7481, 0.0916], ["Si", 0.1187, 0.3763, 0.0443], ["Si", 0.377, 0.1256, 0.0453], ["Si", 0.1251, 0.872, 0.0438], ["Si", 0.3783, 0.6274, 0.0472], ["Si", 0.6275, 0.3748, 0.0451], ["Si", 0.8731, 0.1247, 0.0489], ["Si", 0.6226, 0.8692, 0.0465], ["Si", 0.8772, 0.6209, 0.0413], ["Si", 0.0052, 0.231, 0.9996], ["Si", 0.2244, 0.0276, 0.0013], ["Si", 0.0337, 0.718, 0.996], ["Si", 0.2422, 0.5139, 0.0026], ["Si", 0.5315, 0.222, 0.0004], ["Si", 0.7385, 0.009, 0.0044], ["Si", 0.5199, 0.7276, 0.9977], ["Si", 0.7262, 0.5166, 0.9952], ["O", 0.6219, 0.1237, 0.4872], ["O", 0.7325, 0.4947, 0.6853], ["O", 0.2392, 0.7403, 0.6048], ["Lu", 0.3641, 0.1213, 0.8159], ["O", 0.001, 0.2408, 0.693], ["O", 0.7377, 0.9846, 0.7811], ["Lu", 0.3738, 0.3741, 0.5599], ["Lu", 0.1235, 0.889, 0.8155], ["O", 0.4582, 0.7897, 0.9536], ["Lu", 0.3478, 0.6161, 0.6455], ["Lu", 0.6089, 0.6373, 0.566], ["O", 0.9908, 0.7579, 0.9438], ["Hf", 0.8695, 0.8739, 0.9026], ["Hf", 0.6009, 0.3992, 0.6447], ["O", 0.3257, 0.4385, 0.9669], ["O", 0.7411, 0.7019, 0.7929], ["O", 0.4965, 0.2569, 0.8565], ["Lu", 0.6082, 0.0925, 0.7313], ["Lu", 0.1546, 0.3825, 0.8353], ["Lu", 0.3553, 0.6265, 0.835], ["O", 0.3751, 0.3832, 0.479], ["O", 0.249, 0.7659, 0.6962], ["O", 0.7676, 0.269, 0.632], ["Hf", 0.9187, 0.6326, 0.8025], ["O", 0.5072, 0.9997, 0.8735], ["Lu", 0.6384, 0.6151, 0.7327], ["O", 0.9829, 0.4905, 0.5252], ["O", 0.9509, 0.2544, 0.9483], ["O", 0.8866, 0.8791, 0.4858], ["O", 0.7768, 0.0357, 0.5854], ["O", 0.5175, 0.0082, 0.6076], ["Lu", 0.1653, 0.6226, 0.7456], ["O", 0.7404, 0.2644, 0.8632], ["Hf", 0.8427, 0.6255, 0.6418], ["O", 0.7945, 0.7306, 0.6975], ["O", 0.5114, 0.5131, 0.8784], ["O", 0.2507, 0.9926, 0.7615], ["O", 0.9602, 0.509, 0.753], ["O", 0.9956, 0.0246, 0.7824], ["O", 0.1168, 0.131, 0.9854], ["O", 0.0575, 0.0436, 0.5058], ["O", 0.4591, 0.9873, 0.6954], ["O", 0.2398, 0.7542, 0.8778], ["O", 0.2584, 0.2258, 0.6935], ["O", 0.2539, 0.9935, 0.6098], ["Lu", 0.8754, 0.8993, 0.7333], ["Lu", 0.8735, 0.3743, 0.7117], ["Hf", 0.372, 0.8627, 0.7383], ["O", 0.7723, 0.4526, 0.9481], ["O", 0.637, 0.1136, 0.9816], ["O", 0.9751, 0.7571, 0.8574], ["Lu", 0.3629, 0.8892, 0.9032], ["O", 0.2304, 0.4947, 0.6915], ["Hf", 0.6382, 0.1456, 0.602], ["O", 0.5535, 0.2163, 0.6659], ["O", 0.6044, 0.4998, 0.7938], ["O", 0.5135, 0.75, 0.71], ["O", 0.7224, 0.7744, 0.8804], ["O", 0.7374, 0.5126, 0.5977], ["O", 0.9816, 0.7207, 0.6047], ["O", 0.7292, 0.7392, 0.5182], ["Lu", 0.3725, 0.8736, 0.5693], ["Lu", 0.3515, 0.3661, 0.7343], ["O", 0.8106, 0.9446, 0.9624], ["O", 0.7858, 0.2812, 0.5196], ["Lu", 0.1409, 0.1198, 0.5645], ["O", 0.5444, 0.2861, 0.5787], ["O", 0.0168, 0.9801, 0.69], ["O", 0.4961, 0.2644, 0.9481], ["O", 0.9881, 0.0007, 0.8775], ["Hf", 0.8814, 0.3764, 0.8984], ["O", 0.2403, 0.0116, 0.857], ["Lu", 0.1215, 0.1268, 0.7362], ["O", 0.2243, 0.2468, 0.7862], ["Lu", 0.8696, 0.1173, 0.8264], ["O", 0.5147, 0.5405, 0.5134], ["O", 0.0084, 0.9756, 0.597], ["O", 0.9607, 0.474, 0.6437], ["Lu", 0.1272, 0.1245, 0.9034], ["O", 0.291, 0.4954, 0.7846], ["O", 0.9963, 0.2614, 0.8546], ["Hf", 0.0992, 0.6403, 0.8942], ["O", 0.278, 0.2501, 0.6039], ["O", 0.7558, 0.2572, 0.7651], ["O", 0.4983, 0.4683, 0.6981], ["O", 0.7361, 0.7621, 0.6095], ["O", 0.5174, 0.7437, 0.8342], ["Lu", 0.1416, 0.3551, 0.645], ["O", 0.0904, 0.578, 0.8257], ["Lu", 0.1213, 0.8642, 0.641], ["Lu", 0.9099, 0.1036, 0.642], ["O", 0.2764, 0.7555, 0.7863], ["O", 0.0154, 0.2414, 0.5972], ["O", 0.1464, 0.6199, 0.9772], ["O", 0.4868, 0.7512, 0.6073], ["O", 0.4534, 0.9552, 0.5107], ["O", 0.0096, 0.7636, 0.7637], ["O", 0.4977, 0.2389, 0.7673], ["Lu", 0.6026, 0.8632, 0.6538], ["O", 0.2302, 0.4935, 0.5923], ["O", 0.4828, 0.5029, 0.6078], ["O", 0.4947, 0.9699, 0.7843], ["O", 0.2613, 0.9971, 0.9486], ["O", 0.2605, 0.7684, 0.518], ["Lu", 0.8592, 0.8698, 0.566], ["O", 0.8176, 0.5179, 0.8513], ["O", 0.2614, 0.5079, 0.8821], ["O", 0.1242, 0.6232, 0.4806], ["O", 0.2588, 0.2638, 0.8834], ["O", 0.7411, 0.0071, 0.6831], ["O", 0.7475, 0.0091, 0.8712], ["Hf", 0.3907, 0.384, 0.9058], ["Lu", 0.6137, 0.1458, 0.9021], ["Lu", 0.8765, 0.3711, 0.5747], ["O", 0.6238, 0.6234, 0.9824], ["Hf", 0.6533, 0.6151, 0.8527], ["O", 0.2424, 0.2346, 0.5164], ["Lu", 0.1292, 0.6335, 0.5609], ["Hf", 0.6237, 0.3241, 0.8081], ["O", 0.0265, 0.4766, 0.9058], ["Lu", 0.3736, 0.1218, 0.6474], ["Hf", 0.6254, 0.9019, 0.8301]]}, "definitions": "The barrier for holes is the channel's valence edge less the insulator's, and that for electrons is the insulator's conduction edge less the channel's. By our own rule, the glass's valence edge passes over one filled level for every 20 anions, which in oxides usually puts it 0.2 to 0.7 eV under the highest, and with nitrogen can put it further. Its conduction edge passes over up to as many empty levels that are spread over fewer than ten atoms.", "run_times": ["r²SCAN and HSE06 on the channel's crystal in our DFT code (8 atoms): 26 s on 16 vCPUs (Intel Xeon).", "melt, quench and vibrations of the glass with PET-MAD, 6 runs (98 atoms): 1,496 to 2,487 s each on 4 vCPUs (AMD EPYC, Intel Xeon).", "r²SCAN relaxation of the glass in our DFT code, 6 runs (98 atoms): 164 to 827 s each on 16 vCPUs (AMD EPYC, Intel Xeon).", "levels of the glass in our DFT code, once with HSE06 and twice with dielectric-dependent PBE0, 6 runs (98 atoms): 479 to 1,295 s each on 16 vCPUs (AMD EPYC, Intel Xeon).", "melt and quench of the insulator on the channel with PET-MAD, 10 runs (210 atoms): 460 to 1,315 s each on 16 vCPUs (AMD EPYC, Intel Xeon).", "r²SCAN relaxation of the stack in our DFT code, 10 runs (210 atoms): 131 to 316 s each on 16 vCPUs (AMD EPYC, Intel Xeon)."]}